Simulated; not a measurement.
{"formula": "GdZnAl", "space_group": "P6_3/mmc", "property": "magnetic ground state among collinear orders", "method": {"name": "r²SCAN", "program": "dft", "known_error": "On compounds whose moments are Gd's in our tests, it told rightly whether a magnet has a net moment or is an antiferromagnet in 74 of 88, and gave a net moment to 14 of the 68 antiferromagnets. Its competing phases and elements may have used one too. Put on one zero, their energies agreed within 0.13 meV per atom in nine of ten, but about one magnetic run in fifty ended in another state."}, "notes": ["The moments are spins alone, and a site's is that within a sphere whose radius is about 0.4 of its atom's shortest bond.", "A real form can lie above another if it is made at high pressure or temperature. DFT can also misrank two forms, as r²SCAN puts rutile above anatase, and hcp Co above bcc.", "r²SCAN can choose the wrong magnetic order in a metal."], "caution": "Some of these results are doubtful; see the notes after them.", "structure": {"cell": {"a": 4.494, "c": 7.209}, "sites": [["Gd", "2a", 0, 0, 0], ["Zn", "2c", "1/3", "2/3", 0.25], ["Al", "2d", "1/3", "2/3", 0.75]], "relaxed_in": "r²SCAN", "starting_structure": "a calculated one from the Materials Project"}, "values": {"magnetic_order": "ferromagnetic", "kind_of_order_is_decided_in_this_method": true, "net_moment_μB_per_formula_unit": 7.61, "magnetisation_T": 1.41, "site_moments_μB": {"Gd": 7.27}, "spin_polarisation_at_fermi_level_percent": -2, "list_of_orders": [{"order": "parallel spins", "energy_meV_per_magnetic_atom": 0}, {"order": "spins opposed in none of the Gd–Gd pairs at 3.59 Å and 1/3 at 4.50 Å", "energy_meV_per_magnetic_atom": 23}, {"order": "spins opposed in none of the Gd–Gd pairs at 3.59 Å and 2/3 at 4.50 Å", "energy_meV_per_magnetic_atom": 35}, {"order": "spins opposed in half of the Gd–Gd pairs at 3.59 Å and 2/3 at 4.50 Å", "energy_meV_per_magnetic_atom": 57}, {"order": "spins opposed in all of the Gd–Gd pairs at 3.59 Å and 2/3 at 4.50 Å", "energy_meV_per_magnetic_atom": 61}]}, "ground_state": {"method": "r²SCAN", "program": "dft", "energy_above_hull_meV_per_atom": 15}, "notes_on_the_results": {"notes": ["By their coarse meshes of k-points, the list's energies can be several meV off.", "The polarisation is averaged over about 0.1 eV, and is negative since it favours the minority spin.", "The crystal lies 15 meV per atom above another structure of this formula, one built by analogy with a form of SmZnAl, in space group C2/m.", "This is the lowest state found from seven collinear starts. The list's distances and energies, per Gd, are from rougher runs with fewer k-points, on the structure relaxed from parallel spins. With the two compared states relaxed and with the full k-points, the best other state of short period lies 33 meV per Gd higher. An order that turns over less often, as with two layers up and two down, lies closer to parallel spins, at +23 meV per Gd in the rougher runs, but isn't counted as the best other state. The list leaves out further states, from +58 up."]}}